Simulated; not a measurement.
{"formula": "AgBiO2", "space_group": "P6_3/mmc", "property": "refractive index and optical absorption", "method": {"name": "r²SCAN with spin–orbit coupling, by independent particles, with the shift that would give HSE06's gap without the coupling, and without excitons, local fields or phonons", "program": "dft", "known_error": "In our tests it missed 15 measured gaps of compounds of Tl, Pb or Bi by 0.4 eV on average, mostly too low, and eight refractive indices were 4% too high."}, "notes": ["Each transition is smeared by 0.1 eV, which limits how well an onset is placed.", "The remaining notes are on the crystal's structure and ground state.", "r²SCAN puts Cu's and Ag's filled d levels too high, so such a compound's gap is typically 0.8 to 1.5 eV too narrow, and can close.", "With spin–orbit coupling a gap in r²SCAN is usually too narrow, so it needn't be nearer the real one than the gap without."], "caution": "The crystal's structure or ground state is in some doubt; see the notes after the results.", "values": {"refractive_index_at_long_wavelengths": 2.46, "electronic_permittivity": 6.03, "refractive_index_at_589_nm": 2.67, "refractive_index_at_589_nm_by_polarisation": {"across c": 2.76, "along c": 2.46}, "birefringence_at_long_wavelengths": 0.206, "birefringence_at_589_nm": 0.309, "abbe_number": null, "onset_of_direct_absorption_at_1_per_μm_eV": 2.84, "onset_above_band_gap_eV": 1.55, "onset_of_direct_absorption_at_10_per_μm_eV": 3.01, "direct_absorption_at_589_nm_per_μm": 0, "efficiency_of_an_ideal_solar_cell_0.5_μm_thick_by_direct_absorption_percent": 2.6}, "structure": {"cell": {"a": 3.652, "c": 12.726}, "sites": [["Ag", "2c", "1/3", "2/3", 0.25], ["Bi", "2a", 0, 0, 0], ["O", "4f", "1/3", "2/3", 0.0882]], "relaxed_in": "r²SCAN", "starting_structure": "a calculated one from the Alexandria database"}, "ground_state": {"method": "r²SCAN", "program": "dft", "energy_above_hull_meV_per_atom": 102, "magnetic_order": "none"}, "notes_on_the_results": {"notes": ["Every transition is moved up by 0.73 eV, which without the coupling would make the least direct gap 2.69 eV, as in HSE06. The coupling narrows r²SCAN's least direct gap by 0.20 eV, to 1.76 eV, which the shift makes 2.49 eV. It narrows r²SCAN's band gap by 0.36 eV, and the same change turns the 1.65 eV in HSE06 into 1.29 eV.", "Direct absorption that is under 1 per μm, but can still matter in a thick piece, begins at the least direct gap of 2.49 eV.", "Some polarisation reaches 1 per μm at 2.83 eV, and at 3.00 eV all of them do, a spread of 0.17 eV. By axis, it is first reached at 2.83 eV across c and 3.00 eV along c.", "Up to 9 eV, the mean ε₂, smoothed by 0.1 eV, has peaks of 5.9 at 3.5 eV, 8.6 at 4.8 eV and 8.6 at 5.3 eV.", "The mean index rises by 0.2280 from 656 to 486 nm, for an Abbe number of 7.3, which doesn't count, since the crystal absorbs at or near those wavelengths.", "Sunlight (AM1.5G) offers 36.1 mA/cm² above the band gap of 1.29 eV, of which a film 500 nm thick on a mirror, with no reflection at its front, absorbs 3.1 by direct transitions. With only the radiative loss of a perfect absorber with that gap, a film's efficiency would be 2.6%. With so indirect a gap a real film also absorbs with a phonon's help, as silicon does, and could be far more efficient.", "Without the coupling, by the same functional and shift, absorption would reach 1 per μm at 3.04 eV, which is 1.39 eV above its band gap of 1.65 eV; the spread between polarisations would be 0.21 eV; the index at 589 nm would be 2.55; a film's efficiency would be 2.1%.", "The remaining notes are on the crystal's structure and ground state.", "Another structure of this formula, one from the Materials Project in space group P2_1/m, lies 89 meV per atom below the crystal."]}, "run_times": {"this_property": ["HSE06 single point with band energies (8 atoms, 192 k-points, bands at 5 k-points): 24 s on 16 vCPUs (AMD EPYC).", "r²SCAN+SOC single point with band energies (8 atoms, 192 k-points, with a search for the band edges over many further k-points): 9 s on 16 vCPUs (AMD EPYC).", "r²SCAN+SOC single point with independent-particle optics (8 atoms, 363 k-points, 23,232-point k-mesh for the optics, 152 bands): 8.8 min on 16 vCPUs (AMD EPYC).", "r²SCAN single point with independent-particle optics (8 atoms, 363 k-points, 23,232-point k-mesh for the optics, 76 bands): 56 s on 16 vCPUs (AMD EPYC).", "r²SCAN single point with independent-particle optics (8 atoms, 300 k-points, 76 bands, k·p interpolation between the k-points): 42 s on 4 vCPUs (AMD EPYC).", "Together these used 2.8 vCPU-hours."]}}